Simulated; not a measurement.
{"material": "amorphous B₆₇Si₂₄N₉ at 2.292 g/cm³", "nominal_atomic_percent": {"B": 67.0, "N": 9.0, "Si": 24.0}, "how_its_cells_were_made": "Learned potentials (NEPs) cooled 6 melts of about 100 atoms (starting temperature 2700 to 3300 K) at 5.9 to 27 K/ps, at the stated density. Of several coolings of each, the amorphous one of lowest energy was annealed by the learned potential PET-MAD. The amorphous ones were 6 from NEP89. VASP, in r²SCAN+rVV10 without spin, then relaxed each glass's atoms at 0 K. Springs hindered gas molecules from forming while it was hot, and where there is Si they also hinder any O from bonding to C or H. The density is an input. So fast a quench leaves far more dangling bonds than a real film has, and the composition may really crystallise or unmix.", "cell": "Number 2 of 6. One cell's values scatter about the glass's.", "atoms_in_the_cell": {"B": 67, "N": 9, "Si": 24}, "structure": {"method": "A learned potential's quench, last relaxed in r²SCAN+rVV10 by our DFT code.", "cubic_cell_side_angstrom": 10.337, "positions_angstrom": {"B": [[9.29, 1.27, 6.78], [2.47, 2.07, 8.59], [9.06, 9.44, 2.96], [4.07, 0.92, 9.07], [4.72, 2.12, 5.07], [8.52, 2.63, 6.09], [5.8, 4.36, 5.21], [2.98, 3.72, 0.59], [4.12, 1.07, 0.49], [3.39, 9.18, 7.44], [2.53, 9.11, 6.11], [4.65, 9.77, 8.31], [4.25, 8.02, 0.19], [9.37, 2.98, 7.55], [4.18, 3.74, 5.22], [2.47, 7.39, 3.41], [1.75, 2.73, 10.1], [2.75, 2.03, 1.19], [7.02, 7.08, 1.41], [2.23, 4.62, 3.26], [0.23, 0.56, 5.8], [6.89, 3.46, 4.19], [3.79, 8.27, 8.79], [8.51, 9.26, 1.32], [5.16, 3.39, 3.83], [7.6, 5.67, 4.42], [8.66, 1.84, 1.17], [1.27, 3.34, 5.54], [1.15, 6.03, 1.43], [10.29, 3.85, 6.45], [0.89, 9.25, 5.64], [6.86, 2.98, 5.83], [10.23, 2.96, 4.56], [9.62, 6.97, 3.61], [2.85, 3.79, 9.17], [1.88, 0.3, 5.68], [2.58, 4.29, 4.91], [10.1, 6.41, 0.4], [6.53, 0.36, 3.79], [8.52, 0.58, 3.74], [6.05, 5.48, 8.92], [5.29, 2.11, 9.92], [7.58, 8.39, 2.5], [5.04, 3.71, 2.27], [5.26, 3.17, 6.46], [0.95, 6.58, 3.23], [5.35, 0.55, 5.08], [2.46, 1.01, 10.01], [6.15, 9.49, 2.77], [2.38, 4.88, 1.63], [9.14, 0.46, 1.99], [4.68, 9.77, 3.64], [6.23, 1.93, 4.22], [5.4, 8.12, 9.08], [9.93, 6.06, 2.19], [6.75, 9.09, 1.23], [6.11, 7.97, 0.22], [4.43, 2.74, 1.04], [8.75, 7.22, 1.4], [8.76, 8.73, 8.51], [4.54, 3.78, 9.97], [1.57, 3.08, 3.86], [8.56, 4.92, 9.08], [2.07, 1.78, 2.81], [9.3, 1.52, 4.95], [2.0, 5.94, 4.41], [7.65, 9.4, 3.95]], "N": [[8.72, 3.32, 8.93], [7.44, 5.75, 8.58], [5.55, 4.88, 10.11], [9.71, 5.27, 9.84], [6.65, 8.09, 6.52], [7.89, 4.43, 3.69], [9.26, 3.15, 1.39], [8.55, 6.77, 4.54], [6.34, 5.73, 5.14]], "Si": [[0.68, 8.62, 3.76], [4.4, 2.78, 8.17], [7.51, 1.91, 9.72], [6.0, 9.92, 6.82], [2.21, 7.47, 10.03], [3.75, 8.23, 4.68], [5.67, 5.51, 1.42], [8.07, 8.23, 5.41], [5.38, 6.98, 5.82], [4.68, 9.68, 1.38], [9.4, 4.13, 2.85], [1.36, 9.63, 0.17], [2.42, 5.61, 8.37], [1.11, 2.03, 7.07], [9.73, 8.89, 6.83], [0.85, 0.21, 2.29], [3.24, 0.85, 4.23], [7.26, 7.51, 8.25], [9.67, 8.5, 10.2], [7.99, 0.26, 8.01], [4.55, 6.42, 7.88], [3.42, 6.69, 1.71], [1.29, 5.44, 6.26], [10.1, 3.58, 10.23]]}}, "density": {"method": "It's an input.", "g_per_cm3": 2.29}, "pressure": {"method": "The static pressure at that density, in r²SCAN+rVV10 by our DFT code.", "known_error": "It was within 1.5 GPa of VASP's in 19 films. It depends on the quench, and isn't a prediction of a deposited film's stress.", "gpa": -4.1}, "thermal_conductivity": {"method": "Calculated by the harmonic theory of Allen and Feldman, in r²SCAN+rVV10 without spin, by our plane-wave PAW DFT code. That relaxed the cell's atoms again at its volume, to 0.003 eV/Å, and found its force constants by perturbation theory, at 500 eV and the k-point (¼, ¼, ¼). They were interpolated to 4×4×4 wavevectors. The long-ranged forces of the Born charges are left out in this cell, where the filled and empty levels at that k-point, which may be a defect's, lie within 0.5 eV, and the levels there are smeared by 0.05 eV. A mode's diffusivity sums its couplings to the others by the heat flux, and we gave that sum's delta function a Gaussian's standard deviation of 1.7 meV, which is four spacings of the lower half of the modes. The modes have Bose–Einstein statistics, and the structure is frozen at every temperature. Anharmonicity, the long free paths of sound waves, any electrons' heat and a film's interfaces are left out.", "known_error": "It failed its check, and can read far too low. For 17 films of silicon nitride, silicon and carbon at room temperature, it gave a median 0.7 of the measured value, and 0.4 to 1.0 for eight in ten. It told them apart no better than one constant does. Hydrogenated silicon came out at a third of the measured value, and a bulk diamond-like carbon at under a tenth. Three carbon films read 0.8 to 1.5 at room temperature, and 0.4 to 0.9 at 100 K.", "cautions": ["Some of these results are doubtful; see the notes after them."], "at_300_k_w_per_m_k": 1.01, "along_x_y_and_z_at_300_k_w_per_m_k": [1.0, 1.01, 1.0], "by_temperature_w_per_m_k": {"100 K": 0.422, "150 K": 0.648, "200 K": 0.81, "250 K": 0.925, "300 K": 1.01, "400 K": 1.11, "500 K": 1.17, "600 K": 1.2}, "notes_on_the_results": {"cautions": ["In this cell, halving or doubling the Gaussian changes the value at 100 K by 17%."]}}, "run_times": ["r²SCAN+rVV10 relaxation, perturbation theory and Allen–Feldman sums in our DFT code (100 atoms): 416 s on 16 vCPUs (AMD EPYC)."]}